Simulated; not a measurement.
{"property": "capture of carriers at a defect's level", "host": "silicon", "formula": "Si", "space_group": "Fd-3m", "defect": "Pt on a site of Si next to an interstitial C", "symbol": "Pt_Si–C_i", "level": "(+1/0)", "method": "Every value is calculated by DFT, and not measured, in our plane-wave PAW DFT code. Each is under its method's name: the screened hybrid HSE06; DD-r²SCAN, which is r²SCAN with a share of 1/ε∞ = 0.089 of unscreened exact exchange; the middle-range hybrid HISS; or plain r²SCAN, whose gap is too narrow. The cell has 216 sites, on r²SCAN's lattice, with a shifted 2×2×2 k-mesh and smooth cutoffs centred on 390 eV (HSE06 and HISS) and 570 eV (DD-r²SCAN and r²SCAN). Each charge's start came from a search of many sites, shapes and spins in r²SCAN and HSE06, on an earlier build. HSE06 relaxed those starts. To find two states that a downhill path joins, one charge's structure is then given the other charge and relaxed. Each method relaxed both states at those spins, and followed each along the line through the minima, with closed shells kept unpolarised. Lower electronic states were searched for at both minima's structures, and not at the other points. The points take a looser SCF tolerance than the default, which moved a test's energy by under 0.2 meV. Where the carrier leaves its orbital on the defect, the difference of the two curves is extended as a straight line. Levels have Kumagai and Oba's correction (Phys. Rev. B 89, 195205), and count from that method's own band edges. Cross-sections follow Alkauskas, Yan and Van de Walle (Phys. Rev. B 90, 075202), on each method's anharmonic curves. All take HSE06's electron–phonon coupling with the bands within 26 meV of the edge, uncorrected for the cell's charge, and a point charge's Sommerfeld factor at HSE06's harmonic mean mass. That analysis is by our own code. There is no spin–orbit coupling, dispersion term, vibrational entropy or narrowing of the gap by vibrations.", "lab_check": {"result": "This kind missed most of the marks that were set before it was compared with measurements. Only its levels passed. The figures are HSE06's, mostly for Si, Ge and GaN, and no gate oxide or silicon nitride was checked.", "levels": "Passed in HSE06 and DD-r²SCAN, and missed in the other two. 55 of 57 were found, and missed by 0.13 eV on average (10% of the gap), and by up to 0.67. DD-r²SCAN's missed by 0.13, HISS's by 0.18 and r²SCAN's by 0.28. Differences within a host missed by 0.14 eV, which is 90% of their mean size, though those over 0.2 eV had the right sign in 93% of pairs. The only three in oxides (Ga₂O₃ and ZnO) were all about 0.4 eV too shallow (34 to 71% of their depth). HSE06's gaps of GaN and AlN are 8% too narrow, and the other hybrids' 5 to 16% too wide. Oxides' gaps may be further off.", "relaxation_energies": "Missed. 20 were too large by 0.17 eV on average (53% of the measured mean), as an offset and not a factor, and the other hybrids' were larger still. In GaN about 0.07 eV of that comes from how the measured ones are defined. Changes within a host were good to 28%, and those over 0.1 eV had the right sign in 96% of pairs. Ten phonon energies were 37% too low, largely as they leave out the ions beyond the cell.", "light": "Missed. All 16 energies were too low, by 0.45 eV on average (17%; DD-r²SCAN's missed by 12% and HISS's by 11%) and by up to 1.3 in ZnO, though changes over 0.2 eV within a host all had the right sign. Ten widths in GaN were within 11% on average, but their order was unreliable.", "cross_sections": "Missed badly. 30 of 44 got a value. The 16 that release under three times their relaxation energy were off by a median factor of 10, and by up to 10⁵. The other 14 were off by a median factor of about 6,000, and by up to 10¹⁰ or more, nearly all too low, as were all 7 at attractive centres.", "barriers": "Missed. The cross-sections' own had a value for only 11, which missed by 0.02 eV on average, or as much as their size. Of the 16 classical barriers on the curves, 8 were under 0.1 eV, and the rest were 0.12 to 2.3 eV. So a high barrier or a small cross-section here doesn't show that the real capture is slow."}, "known_error": "A random sample, of 69 levels of 25 defects, was repeated in HSE06 in a cell about twice as large, at one k-point. In gaps over 2 eV the levels moved by 0.3% of the gap on average, the relaxation energies by 1.5% of their mean and the barriers by 5% of theirs. In narrower gaps those were 1.3%, 7% and 27%, the last mostly in a few cases. Cross-sections typically moved under twofold, but at worst by over 10⁵ (in Ge). By the later, fuller set of those repeats, about one in nine distances between the minima, and one in seven Huang–Rhys factors, moved by 10% or more. Searching 26 crossings in all coordinates changed their barriers by about 20% of their mean, and lowered 5 by over 0.1 eV. In a small cell, VASP's HSE06 repeated 172 sums of the two relaxation energies to 0.3% of their mean in the wider gaps, and to 0.5% in the narrower. In one more it ended in another electronic state, and was 55% higher. A barrier that rests on an extended curve is rough. Searching 61 defects again, with three times the random moves, found a lower state at 7 of their 183 stable charges (4%).", "definitions": "Q is the mass-weighted distance along the straight line from the higher charge's minimum (x = 0) to the lower's (x = 1). A charge's relaxation energy is its energy at the other's structure above its own minimum. Its phonon energy is from the cell's curvature along Q about that minimum, and its Huang–Rhys factor counts the phonons in its relaxation. A barrier on the curves is the least classical energy at which the two states meet, with the carrier at its band's edge. Tunnelling or a crossing off the line can make a real activation energy far lower, and a repulsive centre's field adds to it. Marcus's is (released − λ)²/4λ, for the mean relaxation energy λ, where the two are within twofold. A capture is inverted if it releases more than the final charge's relaxation energy. Light's energies are vertical ones, between the level and that band's edge. They're given where they lie in the gap and both charges keep the carrier on the defect, and don't show that it glows. A width is at half height, for a Gaussian. It takes one vibration along the line for all those in the cell, and so is narrower than they would give wherever soft and stiff ones both take part. A cross-section is for direct capture by many phonons alone, into one final structure, and is the coefficient over √(3kT/m), with the density-of-states mass. It leaves out capture through excited or hydrogen-like states, other vibrations, Auger capture and light, so a real one can be far larger. The carrier is taken to be in its band, though many oxides trap holes by themselves. A host's atom between the sites, with an empty site beside it, has sometimes just swung aside by about 1 Å, with its bonds whole. A small v is a vacancy.", "notes_with_values_in_HSE06_unless_they_name_another_method": ["Some of these results are doubtful; see the notes after them."], "band_gap_eV": {"HSE06": 1.14, "DD-r²SCAN": 1.15, "HISS": 1.42, "r²SCAN": 0.77}, "level_above_valence_band_eV": {"HSE06": 0.12, "DD-r²SCAN": 0.15, "HISS": 0.23, "r²SCAN": 0.02}, "distance_between_the_minima_u½Å": {"HSE06": 1.52, "DD-r²SCAN": 1.39, "HISS": 1.61, "r²SCAN": 1.21}, "longest_move_of_an_atom_Å": {"HSE06": 0.12, "DD-r²SCAN": 0.1, "HISS": 0.13, "r²SCAN": 0.09}, "states": [{"charge": 1, "net_spin_μB": 1, "structure_in_HSE06": "One Si lies between the sites, with 1 C at 1.87 Å, 4 Si at 2.29 to 2.92 Å and 1 Pt at 2.46 Å. One Pt lies 0.50 Å from a 4-fold site of Si, with 5 Si at 2.37 to 2.46 Å. One C lies 0.69 Å from a 4-fold site of Si, with 4 Si at 1.87 to 1.97 Å.", "relaxation_energy_eV": {"HSE06": 0.11, "DD-r²SCAN": 0.09, "HISS": 0.14, "r²SCAN": 0.07}, "phonon_energy_meV": {"HSE06": 20, "DD-r²SCAN": 20, "HISS": 21, "r²SCAN": 20}, "Huang_Rhys_factor": {"HSE06": 5.4, "DD-r²SCAN": 4.6, "HISS": 6.4, "r²SCAN": 3.3}}, {"charge": 0, "net_spin_μB": 0, "structure_in_HSE06": "One Si lies between the sites, with 1 C at 1.85 Å, 3 Si at 2.28 to 2.60 Å and 1 Pt at 2.41 Å. One Pt lies 0.53 Å from a 4-fold site of Si, with 5 Si at 2.36 to 2.45 Å. One C lies 0.70 Å from a 4-fold site of Si, with 4 Si at 1.85 to 1.98 Å.", "relaxation_energy_eV": {"HSE06": 0.11, "DD-r²SCAN": 0.09, "HISS": 0.14, "r²SCAN": 0.07}, "phonon_energy_meV": {"HSE06": 20, "DD-r²SCAN": 21, "HISS": 21, "r²SCAN": 20}, "Huang_Rhys_factor": {"HSE06": 5.2, "DD-r²SCAN": 4.5, "HISS": 6.3, "r²SCAN": 3.3}}], "electron_capture": {"reaction": "Pt_Si–C_i(+1) + e⁻ → Pt_Si–C_i(0)", "centre": "attractive", "energy_released_eV": {"HSE06": 1.02, "DD-r²SCAN": 1.0, "HISS": 1.19, "r²SCAN": 0.76}, "barrier_rests_on_an_extended_curve_in": "HSE06, DD-r²SCAN, HISS and r²SCAN", "barrier_on_the_curves_eV": {"HSE06": "1.8 to over 2.5, by where the extension begins", "DD-r²SCAN": "over 2.5", "HISS": "1.9 to over 2.5, by where the extension begins", "r²SCAN": "over 2.5"}, "Marcus's_barrier_eV": {"HSE06": 1.96, "DD-r²SCAN": 2.21, "HISS": 2.07, "r²SCAN": 1.8}, "emitted_light_eV": {"HSE06": 0.91, "DD-r²SCAN": 0.91, "HISS": 1.06, "r²SCAN": 0.69}, "its_width_at_0_K_eV": {"HSE06": 0.1, "DD-r²SCAN": 0.1, "HISS": 0.12, "r²SCAN": 0.08}, "absorbed_light_that_frees_the_carrier_eV": {"HSE06": 1.13, "DD-r²SCAN": 1.1, "HISS": 1.33}, "doubts_on_the_cross_section": "An attractive centre often captures much faster through its hydrogen-like states.", "direct_multiphonon_cross_section_at_300_K_cm²": {"DD-r²SCAN": "under 1e-24", "r²SCAN": "under 1e-24"}, "in_HSE06": {"coupling_eV_per_u½Å": 0.0034, "coupling_taken_at": "Pt_Si–C_i(0)", "Sommerfeld_factor_at_300_K": 7.4}}, "hole_capture": {"reaction": "Pt_Si–C_i(0) + h⁺ → Pt_Si–C_i(+1)", "centre": "neutral", "energy_released_eV": {"HSE06": 0.12, "DD-r²SCAN": 0.15, "HISS": 0.23, "r²SCAN": 0.02}, "barrier_rests_on_an_extended_curve_in": "HSE06, DD-r²SCAN and HISS", "barrier_on_the_curves_eV": {"HSE06": 0.0, "DD-r²SCAN": 0.01, "HISS": 0.02, "r²SCAN": 0.01}, "Marcus's_barrier_eV": {"HSE06": 0.0, "DD-r²SCAN": 0.01, "HISS": 0.02, "r²SCAN": 0.01}, "emitted_light_eV": {"DD-r²SCAN": 0.05, "HISS": 0.09}, "absorbed_light_that_frees_the_carrier_eV": {"HSE06": 0.23, "DD-r²SCAN": 0.24, "HISS": 0.36, "r²SCAN": 0.08}, "direct_multiphonon_cross_section_at_300_K_cm²": {"HSE06": 3e-14, "DD-r²SCAN": 2.8e-14, "HISS": 2.5e-14, "r²SCAN": 6.2e-15}, "its_range_among_the_hybrids_in_decades": 0.1, "in_HSE06": {"coupling_eV_per_u½Å": 0.028, "coupling_taken_at": "Pt_Si–C_i(+1)", "Sommerfeld_factor_at_300_K": 1.0, "coefficient_at_300_K_cm³_per_s": 4.7e-07, "cross_section_cm²": {"150 K": 5.4e-14, "450 K": 2.1e-14}, "its_activation_energy_near_300_K_eV": -0.02}}, "agreement_between_methods": {"the_level_lies": {"in the gap's lower half": "HSE06, DD-r²SCAN, HISS and r²SCAN"}, "the_lower_barrier_on_the_curves_is": {"the hole's": "DD-r²SCAN and r²SCAN"}, "the_electron's_capture_is": {"inverted": "HSE06, DD-r²SCAN, HISS and r²SCAN"}, "the_hole's_capture_is": {"inverted": "HSE06, DD-r²SCAN and HISS", "not inverted": "r²SCAN"}, "range_of_λ_among_the_hybrids_as_percent_of_its_mean": 38}, "atoms_in_HSE06": {"orbital_that_takes_the_carrier": "By Löwdin's projections at x = 0.5 and one k-point, which can make like atoms differ, it has 22% on Si7 (mostly p), 17% on Si3 (mostly p) and 9% on Pt1 (mostly d), and 12% on the half of the atoms that is furthest from the defect.", "bonds_and_near_distances_that_change_most_Å_from_+1_to_0": ["Si1–Pt1 2.460 → 2.413", "Si3–Pt1 2.418 → 2.373", "Si1–Si4 2.563 → 2.600", "Si3–C1 1.942 → 1.977", "Si7–Pt1 2.410 → 2.377", "Si11–Si3 2.452 → 2.483"], "columns": "atom | place at x = 0, in Å from the defect's middle | move to x = 1, in Å | moments at x = 0 and 1, in μB", "nearest_atoms": ["C1 | 1.44 0.70 0.53 | -0.01 -0.03 -0.01 | 0.01 0.00", "Si1 | 0.00 0.56 -0.66 | -0.04 0.04 0.04 | 0.02 0.00", "Pt1 | -1.44 -1.27 0.12 | -0.01 0.05 -0.03 | 0.16 0.00", "Si2 | 2.34 2.17 1.37 | -0.01 -0.03 0.00 | 0.00 0.00", "Si3 | 0.19 -0.30 1.63 | 0.01 -0.12 -0.02 | 0.11 0.00", "Si4 | 2.43 -0.24 -0.90 | -0.02 -0.02 -0.01 | 0.00 0.00", "Si5 | -0.63 2.54 -1.62 | -0.02 0.01 -0.01 | 0.01 0.00", "Si6 | -0.40 -2.97 -1.16 | 0.00 0.02 0.04 | 0.02 0.00", "Si7 | -3.06 -0.30 -1.38 | -0.02 -0.04 -0.02 | 0.12 0.00", "Si8 | -2.87 -2.90 1.27 | 0.04 0.02 -0.01 | 0.02 0.00", "Si9 | 0.93 -1.53 -2.46 | 0.00 -0.01 0.01 | 0.00 0.00", "Si10 | -1.95 1.12 -2.89 | -0.03 -0.01 0.01 | 0.02 0.00", "Si11 | -1.57 0.99 2.75 | 0.02 -0.04 -0.03 | 0.01 0.00", "Si12 | 1.19 -1.84 2.99 | 0.05 0.01 0.06 | 0.05 0.00"]}, "curves_in_HSE06": {"columns": "x | Q in u½Å | the cell's energy in eV above its own minimum, of Pt_Si–C_i(+1) | of Pt_Si–C_i(0). Brackets mark a point that the curve leaves out, as one charge's electrons are changing their state there or before it, and a dash one that wasn't obtained.", "points": ["-5.17 | -7.87 | 2.596 | –", "-3.91 | -5.95 | 1.457 | –", "-2.41 | -3.67 | 0.564 | (0.974)", "-1.14 | -1.74 | 0.137 | (0.429)", "0.00 | 0.00 | 0.000 | 0.107", "0.25 | 0.38 | 0.007 | 0.061", "0.50 | 0.76 | 0.027 | 0.028", "0.75 | 1.14 | 0.060 | 0.007", "1.00 | 1.52 | 0.106 | 0.000", "2.11 | 3.22 | (0.426) | 0.151", "3.20 | 4.88 | – | 0.610", "4.31 | 6.56 | – | 1.403", "5.47 | 8.34 | – | 2.597"]}, "host_crystal": {"primitive_cell_Å": ["0.0000 2.7221 -2.7221", "-2.7221 -2.7221 0.0000", "0.0000 2.7221 2.7221"], "supercell_matrix": [[-3, -6, -3], [-3, 0, 3], [-3, 0, -3]], "nearest_image_Å": 16.3, "means_over_directions_in_HSE06": {"optical_permittivity": 11.22, "static_permittivity": 11.2}, "masses_of_one_band_and_valley_in_HSE06": {"electron": {"density_of_states": 0.32, "harmonic_mean": 0.26}, "hole": {"density_of_states": 0.57, "harmonic_mean": 0.22}}}, "notes_on_the_results": {"notes_with_values_in_HSE06_unless_they_name_another_method": ["This Pt_Si–C_i(+1) lies 0.10 eV above the lowest that was found at that charge, and so is metastable. The level between the two charges' lowest states is at 0.22 eV from the valence band's edge.", "The search for starts, in HSE06 or r²SCAN, met a state a little under its own lowest Pt_Si–C_i(0), at this charge or another, in which the host had rearranged further or another defect had formed. That state wasn't taken as a start.", "In the search for starts Pt_Si–C_i(0) had another spin within 0.1 eV, so its spin is undecided.", "In r²SCAN the search's lowest Pt_Si–C_i(0) had a net spin of 2 μB, but that method's values here are at HSE06's spin.", "In HSE06 and HISS the range of the electron's barrier includes an extension from a point at which two orbitals seem to mix, which tends to be too high."]}, "run_times": ["HSE06 relaxation and search for lower electronic states in our DFT code, 4 runs (217 atoms): 42 to 76 s each on one H100.", "HSE06 in our DFT code: both charges' relaxations, the points of both curves, and the searches for lower electronic states (217 atoms): 346 s on one H100.", "HSE06 relaxation of the perfect supercell, and band edges in the primitive cell, in our DFT code (216 atoms): 16 s on one H200.", "HSE06 electron–phonon couplings with the band edges in our DFT code (217 atoms): 333 s on one H100.", "DD-r²SCAN in our DFT code: both charges' relaxations, the points of both curves, and the searches for lower electronic states (217 atoms): 993 s on one H100.", "DD-r²SCAN relaxation of the perfect supercell, and band edges in the primitive cell, in our DFT code (216 atoms): 26 s on one H200.", "HISS in our DFT code: both charges' relaxations, the points of both curves, and the searches for lower electronic states (217 atoms): 435 s on one H100.", "HISS relaxation of the perfect supercell, and band edges in the primitive cell, in our DFT code (216 atoms): 29 s on one H200.", "r²SCAN in our DFT code: both charges' relaxations, the points of both curves, and the searches for lower electronic states (217 atoms): 4,793 s on 32 vCPUs (AMD EPYC 9755).", "r²SCAN relaxation of the perfect supercell, and band edges in the primitive cell, in our DFT code (216 atoms): 57 s on 32 vCPUs (AMD EPYC)."]}